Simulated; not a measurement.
{"formula": "ZnSnF6", "space_group": "R-3", "property": "large polarons", "method": {"name": "r²SCAN, by Fröhlich's model and Feynman's solution of it, from the band masses, the Born charges and the vibrations at Γ", "program": "dft", "known_error": "In our tests on six simple semiconductors and halides, the electrons' coupling lay within 20% of the value that follows from measurements in five (listed by Devreese, arXiv:cond-mat/0004497) and was half of it in CuCl (whose measured phonon we took from memory), and holes, edges of d or f bands and compounds of Pb, Bi or Po weren't tested."}, "notes": ["Spin–orbit coupling is left out. Where the edge is made of the p, d or f levels of Sn, it can change a mass severalfold, and the other values change with the mass.", "Masses are in electron masses, at the polar phonons' energy from each band edge, and α is the Fröhlich coupling. The model leaves out short-range forces, which can trap a carrier whatever its α.", "The remaining notes are on the crystal's structure and ground state.", "The gap of a halide in r²SCAN is typically 25 to 35% too narrow, by our tests."], "caution": "Some of these results are doubtful; see the notes after them.", "values": {"electron_frohlich_coupling": 3.57, "electron_polaron_binding_meV": 174, "electron_polaron_mass_m_e": 1.2, "hole_frohlich_coupling": 9.83, "hole_polaron_binding_meV": null, "hole_polaron_mass_m_e": null, "mean_longitudinal_polar_phonon_meV": 46}, "structure": {"cell": {"a": 5.139, "c": 13.935}, "sites": [["Zn", "3a", 0, 0, 0], ["Sn", "3b", 0, 0, 0.5], ["F", "18f", 0.0038, 0.3733, 0.2488]], "relaxed_in": "r²SCAN", "starting_structure": "a calculated one from the Materials Project"}, "ground_state": {"method": "r²SCAN", "program": "dft", "energy_above_hull_meV_per_atom": 0, "magnetic_order": "none"}, "notes_on_the_results": {"notes": ["ε∞ is 2.25 and ε₀ is 5.94, and 1/ε∞ − 1/ε₀, as a mean over directions, is 0.275. The longitudinal polar modes that screen most lie between 26 and 79 meV. One mean stands for them only roughly.", "Electrons, at Γ: the conductivity mass is 0.54, and α uses ⟨√m⟩² = 0.54. Summed over the polar modes, α is 3.57, and with a mean phonon of 46 meV the length √(ħ/2mω) is 12.3 Å. The polaron is bound by 174 meV, and its mass is 1.2.", "Holes, at Γ: the conductivity mass is 3.2, and α uses ⟨√m⟩² = 4.1, over 2 bands. Summed over the polar modes, α is 9.83, and with a mean phonon of 46 meV the length √(ħ/2mω) is 4.5 Å. The polaron is bound by 609 meV, and its mass is 420. The bands' mixing, which is left out, would make the polaron heavier. By direction and band, the masses run from about 1.4 to 31 or more, so one mass stands for them only roughly. The polaron's binding and mass count as no value, since so strongly coupled a carrier may well trap itself and hop, which a large polaron's model doesn't describe."]}, "run_times": {"this_property": ["r²SCAN DFPT Γ-point phonons, permittivity and Born charges with their ground state (8 atoms, 98 k-points): 1.9 min on 16 vCPUs (AMD EPYC).", "r²SCAN single point with band energies, 4 runs (8 atoms, 98 k-points): from 2 s (bands at 7 k-points) to 4 s (bands at 77 k-points) on 4 vCPUs (AMD EPYC), summing to 10 s.", "Together these used 32 vCPU-minutes."]}}